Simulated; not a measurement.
{"property": "core-level binding energies and their shifts (XPS)", "surface": "hydroxylated monoclinic HfO₂(-111), with 2.3 terminal OH and 2.3 bridging OH per nm²", "species": "NF3 (nitrogen trifluoride), after a reaction on the surface. It is split into FN (bonded to the surface's O) and 2 × F (bonded to the surface's Hf). Within the adsorbate 2 F–N bonds opened. Within the slab 2 Hf–O bonds opened.", "structure_from": "r²SCAN+rVV10 in our DFT code relaxed it, after a search with a learned potential. That search was for the whole adsorbate and met this product on the way, so other products may lie lower, and the barrier to it wasn't calculated. In that functional it lies at -4.36 eV from the clean slab and the free adsorbate.", "series": ["Core levels of the products of the adsorption of fluorinating gases on hydroxylated monoclinic HfO₂(-111), with 2.3 terminal OH and 2.3 bridging OH per nm², changing the gas", "Core levels of the products of the adsorption of the compounds MF3 on hydroxylated monoclinic HfO₂(-111), with 2.3 terminal OH and 2.3 bridging OH per nm², changing the central atom M", "Core levels of the products of the adsorption of NF3 on hydroxylated crystalline oxides, changing the oxide", "Core levels of the products of the adsorption of NF3 on hydroxylated HfO₂, changing its form and face", "Core levels of the products of the adsorption of NF3 on the metals, nitrides and oxides that meet in selective deposition, changing the surface", "Core levels of the products of the adsorption of NF3 on monoclinic HfO₂(-111), changing how the surface is ended"], "slab": "The slab was cut from the bulk crystal, with 3 trilayers, of which the lowest is held. Water was split on it, at places that were sought with the learned potential PET-MAD and ranked in r²SCAN+rVV10. Its back has the same ending, which is held too. Here its cell has 12 H, 78 O, 36 Hf, N and 3 F in all, on 1.31 nm², which makes 0.76 of the added species per nm². A terminal OH can lean over to bridge two Hf at almost no change of energy, so an adsorbate can move it. On the like face of ZrO₂ every OH is bridging.", "definition": "A binding energy is the energy that takes one electron out of that atom's core shell, with the other electrons relaxed and the nuclei held, as in the main line of an X-ray photoelectron spectrum (XPS). It counts from the clean face's vacuum level, with the substrate's own lines held where they are on the clean face, as spectra are aligned in practice. A measured spectrum counts from the sample's Fermi level, and so lies several eV lower, so it's the distances between the lines here, the substrate's included, that compare with one. A shift is this line less the other, so that a positive one is a higher binding energy. Its initial-state part is the change in the depth of the shell's Kohn–Sham level without a hole, and its final-state part is the rest, which is negative where the hole is better screened. Satellites, multiplets and vibrations are left out.", "method": "Plane-wave PAW DFT in VASP 6.6.1, in r²SCAN, HSE06 and PBEsol, all on that one structure, with a cutoff of 450 eV, real-space projectors, Gaussian smearing of 0.05 eV, the Γ point, and the Coulomb kernel cut off across the vacuum. The PAW files are H, O, Hf_sv_GW, N_GW and F. Each energy is the difference of two self-consistent total energies, with and without the hole (ΔSCF). The hole is spherical and has no spin, and the rest of the core is frozen. The runs have no spin. The electron leaves the slab. Our own classical correction turns the thin slab, with a hole in every cell, into a thick solid with one hole. It treats the hole as a charge in a layered dielectric (after Komsa and Pasquarello, Phys. Rev. Lett. 110, 095505, 2013), whose permittivity is the slab's own answer to a field in r²SCAN. With a hole the bands' fillings are held, with few or no empty bands, so VASP's warnings of too few bands and of their order are expected. The energy is minimised until a step gains under 3 meV, or for at most 16 steps (twice, if those still gain over 30), in PBEsol from the ground state's orbitals, and then in each other functional from the last one's. That aims at the state which grows out of the ground state, though where the hole pulls an empty level down, electrons can drift into it. Charges are Bader's, from critic2, and count the hole's own. They're only a rough guide to a shift, since a hole makes its atom's basin swell, and the border between two atoms of one element moves easily. So a species' gain of Bader electrons overstates what the hole draws from the slab, most of all where its atom is bonded to the surface. A bond here is a distance within about 0.4 Å of the sum of two covalent radii.", "scale": "The calculation gives only differences, so each functional is made to match one measured line of each element, which no shift depends on: F 1s at 694.31 eV in HF gas (as given by Beach, 1985); N 1s at 405.52 eV in NH3 gas (as given by Jana and Herbert, 2023); Hf 4f7/2 at 14.2 eV from the Fermi level in hafnium (as given by the X-Ray Data Booklet), with HSE06 made to match r²SCAN on HfCl4 gas instead; O 1s at 539.9 eV in H2O gas (as given by Ozaki et al., 2016). ", "known_errors": "Our lab check was on OH, water and small molecules on oxides, half of them on TiO₂. r²SCAN missed 14 measured shifts between two lines of one element in one sample by 0.30 eV on average, or 11% of their mean size (HSE06 by 0.31 eV and PBEsol by 0.29 eV), and by 1.1 at most, and had the right sign in 14 of the 14 of 0.2 eV or more. It missed 4 distances between lines of unlike elements by 0.34 eV on average, or 0.16% (HSE06 by 0.26 eV and PBEsol by 0.53 eV), and by 0.5 at most. That met our own marks. It had no case like this one, with such a species on this sort of substrate, so these values' errors may be larger. A transition metal's own line in a compound is less sure: r²SCAN missed 6 measured shifts of Ti, Cr, Fe and Co between gases by 0.45 eV on average, or 18% (HSE06 by 0.30 eV). The scale of Hf is set in a metallic crystal, and carries over to other materials less well. On such scales r²SCAN's binding energies of gases were off from measurements by -0.1 to +0.1 eV for Sn, -1.2 to -0.3 eV for Ti, -1.1 to -0.3 eV for Cr, +0.3 to +0.4 eV for Fe and +0.2 to +0.9 eV for Co (at most 0.3%), and no other element was tested. A distance between such a line and another element's has that error too, and shifts between like compounds should be surer. On the molecules by which we chose the PAW files, r²SCAN's shifts differed on average from those of all-electron PySCF, whose whole core relaxes, by 0.03 eV for F (3%; 8 molecules; 0.01 eV in the final-state part alone), 0.04 eV for N (1%; 8 molecules; 0.02 eV in the final-state part alone), 0.04 eV for Hf (2%; 3 molecules; 0.25 eV in the final-state part alone) and 0.03 eV for O (2%; 8 molecules; 0.05 eV in the final-state part alone). In tests on a few insulators and semiconductors, a line moved by 0.03 eV on average and 0.16 at most with the holes twice as far apart, at the same coverage (21 holes, in PBEsol); by 0.03 eV on average and 0.10 at most with a thicker slab (9 holes, in PBEsol); by 0.01 eV on average and 0.08 at most with a finer k-mesh (15 holes, in PBEsol); by 0.03 eV on average and 0.13 at most with a cutoff of 600 eV and exact projectors (9 holes, in r²SCAN). Between our thin slabs of one compound, the distance of the substrate's own lines from each other varies by up to about 0.4 eV (0.7 in SrTiO₃). No shift of a surface species from a free molecule was checked against measurements, and such a one also has the error of the face's vacuum level. The lines are for this coverage, and include the field of the species in the other cells. In three PBEsol tests outside metals, a quarter of the coverage moved a line by 0.14 to 0.37 eV, or 14 to 27% of the species' change to the vacuum level. A line also depends on its structure: bonds 0.02 Å shorter moved one molecule's Hf 4f by 0.22 eV.", "substrate": {"about": "Its own lines are of a hole on one atom near the clean slab's middle, which is only 5 Å under its outermost atoms, moved by their initial-state shifts to the mean of that element's atoms there.", "binding_energy_eV": {"Hf 4f7/2": {"r²SCAN": 21.33, "HSE06": 21.31, "PBEsol": 20.97}, "O 1s": {"r²SCAN": 535.2, "HSE06": 535.2, "PBEsol": 535.35}}, "standard_deviation_of_those_atoms'_levels_in_r²SCAN_eV": {"Hf": 0.05, "O": 0.21}, "electronic_permittivity_in_the_slab's_middle_in_r²SCAN": 4.5, "change_of_the_vacuum_level_from_the_clean_face's_in_r²SCAN_eV": 0.39}, "lines": [{"line": "F 1s", "atom": "F1", "which_is": "F, bonded to 3 Hf of the surface", "atoms_like_it_with_itself": 1, "bond_lengths_ang": {"surface Hf": [2.19, 2.33, 2.42]}, "height_over_the_clean_face's_outermost_heavy_atom_ang": -1.3, "binding_energy_eV": {"r²SCAN": 690.66, "HSE06": 690.6, "PBEsol": 690.55}, "shifts": [{"from": "free NF3's F bonded to N", "eV": {"r²SCAN": -4.13, "HSE06": -4.25, "PBEsol": -4.22}, "initial-state_part_in_r²SCAN_eV": -2.16, "final-state_part_in_r²SCAN_eV": -1.97}], "in_r²SCAN": {"bader_charge_without_and_with_the_hole_e": [-0.8, -0.04], "species'_gain_of_bader_electrons_with_the_hole": 0.19, "correction_for_the_hole's_images_already_included_eV": 2.32}}, {"line": "N 1s", "atom": "N2", "which_is": "N in FN, bonded to F, and to O of the surface", "atoms_like_it_with_itself": 1, "bond_lengths_ang": {"F": [1.47], "surface O": [1.15]}, "height_over_the_clean_face's_outermost_heavy_atom_ang": 1.3, "binding_energy_eV": {"r²SCAN": null, "HSE06": null, "PBEsol": null}}, {"line": "F 1s", "atom": "F3", "which_is": "F, bonded to Hf of the surface", "atoms_like_it_with_itself": 1, "bond_lengths_ang": {"surface Hf": [1.97]}, "hydrogen_bonds": ["accepted from O, 2.01 Å from the H"], "height_over_the_clean_face's_outermost_heavy_atom_ang": 0.2, "binding_energy_eV": {"r²SCAN": 688.62, "HSE06": 688.52, "PBEsol": 688.68}, "shifts": [{"from": "free NF3's F bonded to N", "eV": {"r²SCAN": -6.18, "HSE06": -6.33, "PBEsol": -6.09}, "initial-state_part_in_r²SCAN_eV": -4.32, "final-state_part_in_r²SCAN_eV": -1.86}], "in_r²SCAN": {"bader_charge_without_and_with_the_hole_e": [-0.74, 0.01], "species'_gain_of_bader_electrons_with_the_hole": 0.21, "correction_for_the_hole's_images_already_included_eV": 2.47}}, {"line": "F 1s", "atom": "F4", "which_is": "F in FN, bonded to N", "atoms_like_it_with_itself": 1, "bond_lengths_ang": {"N": [1.47]}, "height_over_the_clean_face's_outermost_heavy_atom_ang": 2.6, "rerun": "So r²SCAN and HSE06 were run again from r²SCAN's own ground state, which stops sooner, with less of that transfer, and those are the values here. Where a transfer is real, the first value may be the better one. PBEsol's correction for the images takes the new dipole too. At first r²SCAN gave 690.53 eV.", "doubt": "Its energy was slow to settle, probably as electrons drifted into a level that the hole pulls down. So every functional's value may include some or all of that transfer, and a measured line may be split, or lie higher. ", "binding_energy_eV": {"r²SCAN": 690.72, "HSE06": 690.87, "PBEsol": 690.65}, "shifts": [{"from": "free NF3's F bonded to N", "eV": {"r²SCAN": -4.08, "HSE06": -3.98, "PBEsol": -4.12}, "initial-state_part_in_r²SCAN_eV": -1.54, "final-state_part_in_r²SCAN_eV": -2.54}], "in_r²SCAN": {"bader_charge_without_and_with_the_hole_e": [-0.34, 0.16], "species'_gain_of_bader_electrons_with_the_hole": 0.52, "correction_for_the_hole's_images_already_included_eV": 2.74}}, {"line": "Hf 4f7/2", "atom": "Hf5", "which_is": "surface Hf bonded to 6 O, and to F of the species", "atoms_like_it_with_itself": 2, "bond_lengths_ang": {"O": [2.12, 2.16, 2.16, 2.17, 2.18, 2.26], "species F": [1.97]}, "height_over_the_clean_face's_outermost_heavy_atom_ang": -1.7, "binding_energy_eV": {"r²SCAN": 21.37, "HSE06": 21.35, "PBEsol": 21.01}, "shifts": [{"from": "the substrate's own line", "eV": {"r²SCAN": 0.04, "HSE06": 0.04, "PBEsol": 0.04}, "initial-state_part_in_r²SCAN_eV": -0.17, "final-state_part_in_r²SCAN_eV": 0.21}], "in_r²SCAN": {"bader_charge_without_and_with_the_hole_e": [2.7, 2.86], "correction_for_the_hole's_images_already_included_eV": 2.28}}, {"line": "Hf 4f7/2", "atom": "Hf6", "which_is": "surface Hf bonded to 6 O, and to F of the species", "atoms_like_it_with_itself": 1, "bond_lengths_ang": {"O": [1.96, 2.01, 2.11, 2.12, 2.19, 2.56], "species F": [2.33]}, "height_over_the_clean_face's_outermost_heavy_atom_ang": -1.7, "binding_energy_eV": {"r²SCAN": 21.85, "HSE06": 21.89, "PBEsol": 21.48}, "shifts": [{"from": "the substrate's own line", "eV": {"r²SCAN": 0.53, "HSE06": 0.58, "PBEsol": 0.5}, "initial-state_part_in_r²SCAN_eV": 0.36, "final-state_part_in_r²SCAN_eV": 0.17}], "in_r²SCAN": {"bader_charge_without_and_with_the_hole_e": [2.65, 2.8], "correction_for_the_hole's_images_already_included_eV": 2.28}}, {"line": "O 1s", "atom": "O7", "which_is": "surface O bonded to Hf, and to N of the species", "atoms_like_it_with_itself": 1, "bond_lengths_ang": {"Hf": [2.56], "species N": [1.15]}, "height_over_the_clean_face's_outermost_heavy_atom_ang": 0.8, "binding_energy_eV": {"r²SCAN": null, "HSE06": null, "PBEsol": null}}, {"line": "Hf 4f7/2", "atom": "Hf8", "which_is": "surface Hf bonded to 5 O, and to F of the species", "atoms_like_it_with_itself": 1, "bond_lengths_ang": {"O": [1.95, 2.04, 2.08, 2.09, 2.24], "species F": [2.19]}, "height_over_the_clean_face's_outermost_heavy_atom_ang": -2.0, "binding_energy_eV": {"r²SCAN": 21.74, "HSE06": 21.75, "PBEsol": 21.38}, "shifts": [{"from": "the substrate's own line", "eV": {"r²SCAN": 0.41, "HSE06": 0.44, "PBEsol": 0.41}, "initial-state_part_in_r²SCAN_eV": 0.25, "final-state_part_in_r²SCAN_eV": 0.16}], "in_r²SCAN": {"bader_charge_without_and_with_the_hole_e": [2.62, 2.77], "correction_for_the_hole's_images_already_included_eV": 2.24}}], "agreement_of_the_functionals": {"shifts_whose_sign_they_agree_on": 5, "shifts_whose_sign_they_disagree_on": 0, "other_shifts_within_0.1_eV_of_zero_in_one_or_more": 1, "their_mean_span": "0.10 eV, or 4% of the shifts' mean size"}, "clean_face's_top_atoms'_binding_energies_in_r²SCAN_eV": ["O bonded to H and Hf, 0.0 Å deep: 535.96", "Hf bonded to 7 O, 1.9 Å deep: 21.28", "Hf bonded to 7 O, 2.2 Å deep: 21.59", "O bonded to H and 2 Hf, 0.6 Å deep: 536.22", "O bonded to 3 Hf, 1.3 Å deep: 534.75", "O bonded to 3 Hf, 1.2 Å deep: 535.15", "Hf bonded to 6 O, 1.9 Å deep: 21.52", "O bonded to 4 Hf, 2.8 Å deep: 535.51", "O bonded to 3 Hf, 2.0 Å deep: 534.75", "O bonded to 3 Hf, 1.7 Å deep: 535.11", "O bonded to 3 Hf, 3.2 Å deep: 535.19"], "structure": {"about": "In Å, with z along the outward normal. The atoms with lines are numbered, and the rest of the species and the slab's nearest atoms follow.", "cell_ang": [[11.87, 0.0, 0.0], [-4.945, 11.033, 0.0], [0.0, 0.0, 24.0]], "atoms": ["F1 0.00 0.00 0.00", "N2 -0.14 0.96 2.59", "F3 -4.82 1.63 1.51", "F4 -0.71 1.24 3.91", "Hf5 -5.31 1.75 -0.39", "Hf6 0.92 2.12 -0.35", "O7 0.12 1.96 2.08", "Hf8 0.38 -2.06 -0.65", "O 0.39 -2.19 -2.59", "O 2.11 3.63 -0.70", "O 1.79 1.05 -1.81", "H -3.02 0.78 1.75", "O 1.46 -3.78 -0.71", "O 2.34 -1.41 -0.41", "O -0.87 -3.52 0.15", "O 2.54 1.24 0.68", "O -0.90 2.00 -1.43", "O -3.28 2.34 -0.66", "O -5.72 3.84 -0.04", "O -6.56 0.07 0.13", "O -5.24 1.47 -2.54", "O -4.17 -0.10 -0.67", "O -0.21 3.94 0.11", "O -1.67 -1.46 -1.30", "O -7.34 2.17 -1.27", "Hf -2.27 0.50 -0.68", "O -2.24 0.41 1.31", "H 3.08 1.98 1.09", "H -7.28 3.45 1.86", "Hf 3.46 -3.24 -0.62", "Hf 3.57 0.19 -0.91", "Hf 0.19 -5.39 -0.39"]}, "run_times": ["the ground state of a slab in VASP, in PBEsol and then r²SCAN and then HSE06, with its answer to a field (130 atoms): 2,940 s on 16 vCPUs (Intel Xeon).", "a core hole of a slab in VASP, in PBEsol and then r²SCAN and then HSE06, 8 runs (130 atoms): 2,582 to 4,027 s each on 16 vCPUs (AMD EPYC).", "a core hole of a slab in VASP, in r²SCAN and then HSE06, 2 runs (130 atoms): 2,160 to 3,113 s each on 16 vCPUs (AMD EPYC)."]}